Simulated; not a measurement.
{"formula": "Tb3WO6(BO3)", "space_group": "P6_3", "property": "point defect", "of": {"defect": "W vacancy"}, "method": {"name": "DD-RSH-CAM supercell at one k-point, with the atoms held where r²SCAN left them after a search in PBEsol, and corrected for its size", "program": "VASP 6.6.1, with our DFT code for the band gap and the permittivities, and pydefect 0.10.1 for the correction"}, "notes": ["Charges from +4 to −6 were calculated, in a supercell of 84 atoms whose images lie 10.0 Å apart. There, at one mean-value k-point, away from Γ, VASP relaxed 87 defect structures with PBEsol, and then, with r²SCAN, the best at each charge that the defect held. A relaxation stops, often at its first step in the second functional, once it is predicted to gain under 4 meV more in the first or 8 meV in the second, and that gain is counted. One that runs out of steps may have up to 50 meV left. The size correction (after Kumagai and Oba) uses a static permittivity of 14.2 to 15.8 by axis.", "Only the nearest neighbours are listed, so longer bonds may be left out.", "The remaining notes are on the crystal's structure and ground state.", "Tb is calculated as trivalent, with its 4f electrons held in the core, so their moment and levels are left out. Its PAW file is pslibrary's, regenerated with an added f projector that was set by agreement with VASP.", "Tb's filled 4f level can really lie above the anions' bands, and narrow the gap greatly.", "The gap in r²SCAN is usually too narrow, unless a real 4f level lies inside it.", "The ground state's values with spin–orbit coupling are our DFT code's without it, plus the changes that VASP finds in r²SCAN, since our DFT code can't add it with our PAW files that hold 4f electrons in the core."], "caution": "Some of these results are doubtful; see the notes after them.", "structure": {"cell": {"a": 8.478, "c": 5.363}, "sites": [["Tb", "6c", 0.0833, 0.358, 0], ["W", "2b", "1/3", "2/3", 0.458], ["B", "2a", 0, 0, 0.3368], ["O", "6c", 0.0523, 0.181, 0.3462], ["O", "6c", 0.1337, 0.619, 0.2245], ["O", "6c", 0.1977, 0.7315, 0.6653]], "relaxed_in": "r²SCAN", "starting_structure": "a calculated one from the Materials Project"}, "values": {"host_band_gap_eV": 6.19, "stable_charges": [4, 3, 1, -2, -6], "further_charges_may_be_stable": true, "transition_levels": [{"charges": "+4/+3", "above_valence_band_eV": 0.48, "below_conduction_band_eV": 5.71}, {"charges": "+3/+1", "above_valence_band_eV": 2.63, "below_conduction_band_eV": 3.55}, {"charges": "+1/-2", "above_valence_band_eV": 2.83, "below_conduction_band_eV": 3.35}, {"charges": "-2/-6", "above_valence_band_eV": 3.99, "below_conduction_band_eV": 2.2}]}, "ground_state": {"method": "r²SCAN", "program": "our DFT code", "energy_above_hull_meV_per_atom": 3, "magnetic_order_without_4f_moments": "none"}, "notes_on_the_results": {"notes": ["VASP then ran DD-RSH-CAM on twelve of the defect's structures and on the perfect cell, with the atoms held. Those are the states that were stable in r²SCAN or might become so, and the hybrid hasn't tested any other charge. The valence-band top is the perfect cell's highest level, moved by r²SCAN's step from its k-point to the true top, and the gap of 6.2 eV is DD-RSH-CAM's by our DFT code. These values leave out spin–orbit coupling, which narrows the ground state's gap by 0.06 eV. The 4f electrons of Tb are held in the core, so any band edge, level or trapping that they would bring is left out. DD-RSH-CAM's share of exact exchange falls from 100% at short range to 24% at long range, which is the inverse of the crystal's electronic permittivity, and is half way between at 0.3 Å. Where a band edge is made of d levels whose shell isn't full, DD-RSH-CAM's gap can be far too wide: by 1 to 3 eV in the monoxides from MnO to NiO (Liu et al., 2020, J. Phys.: Condens. Matter 32, 015502). In our tests it is 0.7 eV too wide in TiO₂, whose shell is empty, and in LiCoO₂, whose cobalt has no moment, it is 6.5 eV where HSE06 gives 4.2.", "A hybrid can put a charge's structures and spins in another order than r²SCAN does, and tends to favour bonds between anions. So any other one that r²SCAN had relaxed was to be repeated too, if by r²SCAN's differences of energy it would come within 0.2 eV of being stable in DD-RSH-CAM, or within 0.8 eV where it has more such bonds than r²SCAN's choice. That added six runs, at a charge of +2, +1 and 0. For the charge of +1, a state with one more such bond lies 0.10 eV below the first one that DD-RSH-CAM ran, and takes its place. r²SCAN had put it 0.35 eV above its own choice.", "As the Fermi level rises through the gap, the defect's charge goes from +4 to +3, then +1, then −2, then −6. (+4/+3) lies 0.48 eV above the valence-band top and 5.71 eV below the conduction-band bottom. (+3/+1) lies 2.63 eV above the valence-band top and 3.55 eV below the conduction-band bottom. It takes more than one electron at once (negative U), and there the charge +2 lies 0.15 eV higher. (+1/−2) lies 2.83 eV above the valence-band top and 3.35 eV below the conduction-band bottom. It takes more than one electron at once (negative U), and there the charge 0 lies 0.06 eV higher and −1 lies 0.26 eV higher. (−2/−6) lies 3.99 eV above the valence-band top and 2.20 eV below the conduction-band bottom. It takes more than one electron at once (negative U), and there the charge −3 lies 0.58 eV higher, −4 lies 0.23 eV higher and −5 lies 0.23 eV higher.", "Counting from the valence-band top, the study from r²SCAN's energies, in HSE06's gap of 4.9 eV, has (+4/+3) at 0.54 eV; (+3/0) at 1.70 eV; (0/−1) at 1.86 eV; (−1/−2) at 2.08 eV; (−2/−4) at 3.17 eV; (−4/−6) at 3.37 eV. That puts (+4/+3) 4.32 eV, (+3/0) 3.16 eV, (0/−1) 3.00 eV, (−1/−2) 2.78 eV, (−2/−4) 1.69 eV and (−4/−6) 1.49 eV below HSE06's conduction-band bottom. That study's figures are by VASP.", "At a charge of −6, its 6 nearest O (at first 1.87 to 1.98 Å away) move by 0.3 to 0.6 Å outwards. At a charge of −2, one O atom nearby moves 2.5 Å, into the empty site, and then has 1 O at 1.45 Å, while one other O atom moves 1.6 Å, and 3 atoms have between them formed 2 O–O bonds of 1.44 Å. At a charge of +1, with one unpaired electron and 88% of the atoms' spin on two O, one O atom nearby moves 1.7 Å, and then has 1 O at 1.35 Å, while one other O atom moves 1.7 Å, and 5 atoms have between them formed 3 O–O bonds of 1.35 to 1.48 Å. At a charge of +3, with one unpaired electron and 55% of the atoms' spin on two O, one O atom nearby moves 1.4 Å, and then has 2 O at 1.42 Å, while 2 other O atoms move 0.7 to 1.2 Å, and 6 atoms have between them formed 4 O–O bonds of 1.37 to 1.42 Å. At a charge of +4, one O atom nearby moves 1.4 Å, and then has 2 O at 1.37 Å, while 2 other O atoms move 0.8 to 1.2 Å, and 6 atoms have between them formed 4 O–O bonds of 1.34 to 1.37 Å.", "At a charge of +1, DD-RSH-CAM leaves a force of 2.7 eV/Å, net of any in the perfect cell, on an atom, so that state might gain up to some tenths of an eV by relaxing.", "At a charge of −4 or above, the vacancy's holes can bond the anions around it in many ways. So further starting structures brought those anions together, or moved one towards the empty site. The most promising new structures, if any, were also relaxed in r²SCAN, and count where it finds them clearly lower. A still lower one isn't ruled out. A real Tb ion may take a hole itself, and turn tetravalent, so a state or level that has holes on other atoms may not be real. At a charge of −6 the correction for the cell's size is 5.0 eV. It takes the charge as a point, and hasn't been tested here at so high a charge, so what rests on that state is less sure than usual.", "The study in r²SCAN has these doubts, which the hybrid hasn't tested. With the Fermi level at the conduction-band bottom, Tb on W's site and a distant vacancy of Tb together cost 1.8 eV less, so there this vacancy may turn into such a pair.", "In the study in r²SCAN, the last hole at a charge of +4 is bound hardly more deeply, if at all, than one that traps itself in the perfect crystal, which gains 0.75 eV with its self-interaction avoided. So it may belong or pass to the host, and that charge may not be stable."], "on_the_method": {"known_error": "This sort of defect wasn't checked systematically, but donors' levels deeper than 0.1 eV were 0.4 eV from measured ones on average, and anion vacancies' 0.2 eV."}}, "run_times": {"this_property": ["Our DFT code, r²SCAN DFPT permittivity and Born charges with their ground state (28 atoms, 45 k-points): 2.3 min on 16 vCPUs (AMD EPYC).", "Our DFT code, RPA@r²SCAN dielectric matrix at one q-point with its ground state (28 atoms, 2 k-points, 1,393 empty bands, 150 eV screening cutoff): 44 s on 16 vCPUs (Intel Xeon).", "Our DFT code, DD-RSH-CAM single point (28 atoms, 36 k-points): 63 s on 16 vCPUs (AMD EPYC).", "Our DFT code, DD-RSH-CAM's screened stand-in single point with band energies (28 atoms, 36 k-points, bands at 2 k-points): 5.8 min on 16 vCPUs (Intel Xeon).", "Our DFT code, r²SCAN single point (28 atoms, 45 k-points): 21 s on 4 vCPUs (AMD EPYC).", "Our DFT code, HSE06 single point with band energies (28 atoms, 36 k-points, bands at 2 k-points): 3.3 min on 16 vCPUs (Intel Xeon).", "Our DFT code, r²SCAN single point with band energies (28 atoms, 96 k-points, bands at 4 k-points): 22 s on 4 vCPUs (Intel Xeon).", "Our DFT code, r²SCAN DFPT Γ-point phonons, permittivity and Born charges with their ground state (28 atoms, 45 k-points): 39 min on 4 vCPUs (AMD EPYC 9R45).", "pydefect, finite-size charge corrections, 121 runs: 2 to 8 s each on 4 vCPUs, summing to 5.2 min.", "Its runs, timed or not, include those on the perfect crystal, and the semilocal search for the defect's structures."]}}